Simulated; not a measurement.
{"formula": "Li2MnSiO4", "space_group": "Pnma", "property": "magnetic ground state among collinear orders", "method": {"name": "r²SCAN+U (U = 1.7 eV on Mn)", "program": "dft", "known_error": "On oxides and halides with a U in our tests, it told rightly whether a magnet has a net moment or is an antiferromagnet in 158 of 184, missed measured ordered moments by 0.3 μB on average, and gave an order to 10 of 11 that really have none. Its competing phases and elements may have used any of our builds. Put on one zero, their energies agreed within 0.13 meV per atom in nine of ten, but about one magnetic run in fifty ended in another state."}, "notes": ["The moments are spins alone, and a site's is that within a sphere whose radius is about 0.4 of its atom's shortest bond.", "A label such as O2 counts that element's sites, in the structure's order.", "In our tests on oxides of divalent Mn or Ni, the gap in r²SCAN with a U was mostly too narrow, by up to 1.8 eV."], "caution": "Some of these results are doubtful; see the notes after them.", "structure": {"cell": {"a": 10.697, "b": 6.31, "c": 5.009}, "sites": [["Li", "8d", 0.0874, 0.001, 0.1797], ["Mn", "4c", 0.1644, 0.25, 0.6795], ["Si", "4c", 0.3391, 0.25, 0.172], ["O", "4c", 0.1916, 0.25, 0.2674], ["O", "4c", 0.343, 0.25, 0.8453], ["O", "8d", 0.0912, 0.538, 0.7865]], "relaxed_in": "r²SCAN+U (U = 1.7 eV on Mn)", "starting_structure": "a calculated one from the Materials Project"}, "values": {"magnetic_order": "antiferromagnetic", "kind_of_order_is_decided_in_this_method": true, "net_moment_μB_per_formula_unit": 0.0, "site_moments_μB": {"Mn": [4.08, -4.08], "O2": [0.03, -0.03]}, "list_of_orders": [{"order": "the ground state's order (spins opposed in half of the Mn–Mn pairs at 4.42 Å, all at 5.01 Å, half at 5.06 Å and all at 5.39 Å)", "energy_meV_per_magnetic_atom": -4.8}, {"order": "spins opposed in half of the Mn–Mn pairs at 4.42 Å, all at 5.01 Å, half at 5.06 Å and half at 5.39 Å", "energy_meV_per_magnetic_atom": -4.3}, {"order": "spins opposed in half of the Mn–Mn pairs at 4.42 Å, all at 5.01 Å, all at 5.06 Å and half at 5.39 Å", "energy_meV_per_magnetic_atom": -4.1}, {"order": "spins opposed in half of the Mn–Mn pairs at 4.42 Å, all at 5.01 Å, none at 5.06 Å and half at 5.39 Å", "energy_meV_per_magnetic_atom": -4.0}, {"order": "spins opposed in all of the Mn–Mn pairs at 4.42 Å, none at 5.01 Å, none at 5.06 Å and all at 5.39 Å", "energy_meV_per_magnetic_atom": -1.4}, {"order": "parallel spins", "energy_meV_per_magnetic_atom": 0}]}, "ground_state": {"method": "r²SCAN+U", "program": "dft", "energy_above_hull_meV_per_atom": 0}, "notes_on_the_results": {"notes": ["By their coarse meshes of k-points, the list's energies can be several meV off.", "Spins are opposed in half of the Mn–Mn pairs at 4.42 Å and in all at 5.01 Å.", "This is the lowest state found from 13 collinear starts. The list's distances and energies, per Mn, are from rougher runs with fewer k-points, on the structure relaxed from parallel spins. With the full k-points, and relaxed only where that promised a gain, this state lies 4.8 meV per Mn below parallel spins. Relaxing this order promised next to no gain, so its structure is the one to which the parallel start relaxed. The list leaves out further states, from −3.8 up."]}}